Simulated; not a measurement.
{"fragment": "SiH2CH3", "formula": "SiCH5", "face": "Ir(111)", "about": "Part of a network of reactions for the thermal atomic layer deposition of Ir on itself. The slab was cut from the crystal at rev-vdW-DF2's lattice (a = 3.859 Å), and is 11.1 Å thick, with its lowest 67% of atoms held. In rev-vdW-DF2's tests of this slab with Cl, CO and an adatom, a finer k-mesh than the energies' moved an energy of adsorption by up to 0.02 eV (1.0%), a wider cell (where the site was the same) by 0.05 eV (2.3%), and more held layers by 0.06 eV (2.9%), where the percentages are of those energies' mean size.", "method": "Plane-wave PAW DFT. rev-vdW-DF2 made the structures and vibrations, from starts that learned potentials proposed, and r²SCAN+rVV10, optB88-vdW and RPBE are single points on those structures. optB88-vdW is close kin to rev-vdW-DF2, so their agreement shows little, and RPBE has no dispersion, so it binds large fragments too weakly. A star marks what is adsorbed. Each fragment is alone in its cell on a clean face, where a film that grows is crowded and rough. Energies are electronic, with no zero-point energy unless they say so. The slab is Ir96, with its lowest 64 atoms held, in a cell of 1.03 nm² by 27.5 Å, with a dipole correction. Its k-mesh is 2×2 shifted for structures and 3×3 shifted for energies, which are extrapolated from a Gaussian smearing of 0.2 eV. Each energy had a search for lower electronic states. rev-vdW-DF2's also tested for a magnet, and the other methods have spin only where it found one. Free molecules and solids were relaxed in rev-vdW-DF2 too, in cells and meshes of their own, and each method has one cutoff for them and the slab. Atoms count as bonded within 1.22 times the sum of their covalent radii plus 0.1 Å, and hollows of different stacking aren't told apart. Wavenumbers are with the slab held still, so by the reduced mass the stretch of a bond to one of its atoms is too low, by up to about half where that atom is much the lighter.", "search": "The learned potential PET-MAD relaxed 40 starts, which were made by docking it at random sites. It then tried 16 changes to the lowest. Another learned potential relaxed 96 more starts. DFT relaxed 4 of the proposed structures.", "known_errors": ["Against 9 binding energies of H, O and small molecules on Ru, Rh and Ir, derived from measurements, the mean absolute error was 0.33 eV (29% of the mean size) in rev-vdW-DF2, 0.49 (43%) in r²SCAN+rVV10, 0.33 (29%) in optB88-vdW and 0.29 (25%) in RPBE. In rev-vdW-DF2, all of them were too strong. RPBE's error is mostly that of NH₃ and two alkanes, which it binds too weakly or not at all. In rev-vdW-DF2, 7 differences between them of over 0.2 eV (0.61 on average) were 25% off, and 100% had the right sign. So rev-vdW-DF2 missed our pass mark (0.2 eV and 25%, with differences under 50% off and 85% right in sign). Trends between faces are barely tested. No measured case had a halogen, a precursor or a large ligand, or was on Mo or a compound.", "A random 75 early fragments were searched again, about three times as hard and from another seed. In rev-vdW-DF2 that found a state over 0.1 eV lower (3% of a mean formation energy) in 6 of them, by at most 0.8 eV. The larger ones among them had had about 50 to 65 starts on PET-MAD, where later ones have 112."], "first_starts_that_became_something_else_on_PET-MAD": {"SiCH3* + 2 H*": 30, "SiHCH3* + H*": 8}, "outcome": "No minimum was found in which it stays whole. In rev-vdW-DF2 the lowest of its starts relaxed to SiCH3* + 2 H*.", "run_times": ["a search for a fragment's poses with the learned potential PET-MAD (103 atoms): 271 s on 16 vCPUs (AMD EPYC).", "relaxations with a learned potential, and not DFT (103 atoms): 26 s on one shared H100.", "rev-vdW-DF2 relaxation of a slab, 5 runs (96 to 103 atoms): 58 to 881 s each on 16 vCPUs (AMD EPYC).", "rev-vdW-DF2 single point on a slab, with a search for lower electronic states, 2 runs (96 atoms): 30 to 457 s each on 16 vCPUs (AMD EPYC).", "r²SCAN+rVV10 single point on a slab, with a search for lower electronic states (96 atoms): 206 s on 16 vCPUs (AMD EPYC).", "optB88-vdW single point on a slab, with a search for lower electronic states (96 atoms): 52 s on 16 vCPUs (AMD EPYC).", "RPBE single point on a slab, with a search for lower electronic states (96 atoms): 39 s on 16 vCPUs (AMD EPYC)."]}